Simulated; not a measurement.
{"formula": "Cs2K2B10O17", "space_group": "C2/c", "property": "orbital make-up of the electronic states", "method": {"name": "r²SCAN, with Löwdin's projections of the states", "program": "our DFT code", "known_error": "In our tests on 61 crystals, our DFT code and VASP agreed within 0.05 eV on a centre and 1 point on a share nine times in ten, but another choice of orbitals often changes a share by 10 to 60% of itself, and typically moves a centre by 0.1 eV, or by 0.3 for an early metal's d and 0.7 for a metal's p."}, "notes": ["Our DFT code projects the states on free atoms' orbitals, made orthogonal by Löwdin's method, and our own script averages over energy, so counts and shares are approximate.", "A shell's centre is the mean energy of the middle 80% of its filled states, over all its element's atoms, and its marks are the means around their 10% and 90% points. Its count includes its share of the bonds, so a formally empty shell has one too.", "What a shell has below the lowest energy that is counted, as in the 2s bands of N, O and F, is left out, so its count can be short.", "Energies are from the valence-band top, and states are counted down to −12 eV, or −17 for Cs 5p and K 3p. A shell may have gaps between its marks, so its centre is a mean and needn't be a level. Weight in a distant band can pull a mark far out, and the centre too.", "The shares of the highest filled and the lowest empty state are means over any states that are degenerate with them. Those within 0.3 eV can differ, since a flatter band nearby can outweigh that state.", "The empty d shell of Cs isn't projected on, so the other atoms' shares take in part of that weight.", "These states are calculated without spin–orbit coupling, which would split Cs 5p.", "The remaining notes are on the crystal's structure and ground state.", "The gap in r²SCAN is typically 20 to 30% too narrow, by our tests."], "caution": "Some of these results are doubtful; see the notes after them.", "values": {"filled_shells": {"Cs 5p": {"electrons_per_atom": 5.9, "centre_eV": -6.67, "lower_mark_eV": -7.1, "upper_mark_eV": -5.8}, "K 3p": {"electrons_per_atom": 6.0, "centre_eV": -11.09, "lower_mark_eV": -11.2, "upper_mark_eV": -11.0}, "B 2p": {"electrons_per_atom": 1.1, "centre_eV": -5.22, "lower_mark_eV": -7.6, "upper_mark_eV": -2.4}, "O 2p": {"electrons_per_atom": 4.9, "centre_eV": -3.13, "lower_mark_eV": -7.5, "upper_mark_eV": -0.7}}, "shares_within_0.3_eV_of_the_valence_band_top_percent": {"O 2p": 96, "B 2p": 2, "the rest": 3}, "shares_within_0.3_eV_of_the_conduction_band_bottom_percent": {"O 2p": 2, "B 2p": 2, "the rest": 96}, "shares_of_the_highest_filled_state_percent": {"O 2p": 96, "B 2p": 1, "the rest": 2}, "shares_of_the_lowest_empty_state_percent": {"B 2p": 1, "O 2p": 1, "the rest": 98}}, "structure": {"cell": {"a": 22.741, "b": 6.627, "c": 11.321, "beta": 103}, "sites": [["Cs", "8f", 0.058, 0.1916, 0.0954], ["K", "8f", 0.2292, 0.0801, 0.1728], ["B", "8f", 0.0519, 0.3189, 0.7342], ["B", "8f", 0.1362, 0.3171, 0.6294], ["B", "8f", 0.1458, 0.1513, 0.8377], ["B", "8f", 0.1525, 0.2084, 0.4262], ["B", "8f", 0.1681, 0.4422, 0.9855], ["O", "4e", 0, 0.5853, 0.25], ["O", "8f", 0.0731, 0.366, 0.6347], ["O", "8f", 0.0794, 0.1837, 0.8193], ["O", "8f", 0.1343, 0.168, 0.5297], ["O", "8f", 0.1584, 0.0677, 0.343], ["O", "8f", 0.1643, 0.491, 0.1006], ["O", "8f", 0.1666, 0.4066, 0.3997], ["O", "8f", 0.1694, 0.2337, 0.7406], ["O", "8f", 0.1743, 0.2454, 0.9563]], "relaxed_in": "r²SCAN", "starting_structure": "a measured one from the Crystallography Open Database"}, "ground_state": {"method": "r²SCAN", "program": "our DFT code", "energy_above_hull_meV_per_atom": 1, "magnetic_order": "none"}, "notes_on_the_results": {"notes": ["The highest energy at which Cs 5p holds most of the states is −6.49 eV, with no empty range between that and the next filled states. The highest energy at which K 3p holds most of the states is −10.99 eV, and the next band begins 1.90 eV above that.", "The rest of the states lies in shells that aren't named, such as most elements' outer s, or in no orbital, as between the atoms. At the conduction-band bottom it is so large that the named shells are a poor description. Most metals' empty p shells aren't projected on, so their neighbours' counts and shares take in part of that weight."]}, "run_times": {"this_property": ["Our DFT code, r²SCAN single point with density of states (62 atoms, 48 k-points, 405-point k-mesh for the density of states): 4.0 min on 16 vCPUs (AMD EPYC)."]}}